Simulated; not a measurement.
{"formula": "Ba8V7O22", "space_group": "C2/m", "property": "vacancy", "of": {"defect": "Ba vacancy", "site": ["Ba", "4i", 0.1808, 0, 0.5435], "charge": 0}, "method": {"name": "r²SCAN+U (U = 1 eV on V) supercell, relaxed in a fixed cell", "program": "dft"}, "notes": ["It is in a ferromagnetic supercell of 148 atoms that repeats every 11.6 Å.", "In the compound the chemical potential of Ba is at most its element's, and wherever it is lower, the vacancy costs less by as much.", "Only the neutral defect was calculated, though in a crystal with a gap a charged one may cost less.", "An element's sites are numbered in the order in which the structure lists them.", "The remaining notes are on the crystal's structure and ground state.", "In our tests on oxides, the gap in r²SCAN with a U missed measured ones by 0.5 eV on average, and was about as often too wide as too narrow.", "r²SCAN+U can choose the wrong magnetic order, or give one to a crystal that really has none.", "With a U, an order of the d orbitals can distort a crystal far more than it really does."], "caution": "The crystal's structure or ground state is in some doubt; see the notes after the results.", "values": {"formation_energy_with_its_atom_put_in_its_element_eV": 3.75, "element_as": "bcc Ba (space group Im-3m)", "change_of_net_moment_muB": -2.0}, "structure": {"cell": {"a": 10.033, "b": 5.775, "c": 19.443, "beta": 100.34}, "sites": [["Ba", "4i", 0.1198, 0, 0.3157], ["Ba", "4i", 0.1808, 0, 0.5435], ["Ba", "4i", 0.3171, 0, 0.9526], ["Ba", "4i", 0.391, 0, 0.1674], ["V", "2a", 0, 0, 0], ["V", "4i", 0.046, 0, 0.1339], ["V", "4i", 0.2549, 0, 0.7679], ["V", "4i", 0.4626, 0, 0.3963], ["O", "4i", 0.0992, 0, 0.7998], ["O", "4i", 0.1713, 0, 0.0615], ["O", "4i", 0.2558, 0, 0.68], ["O", "4i", 0.3174, 0, 0.4317], ["O", "4i", 0.4113, 0, 0.3083], ["O", "8j", 0.0532, 0.2258, 0.934], ["O", "8j", 0.0545, 0.2561, 0.4241], ["O", "8j", 0.1495, 0.2509, 0.1921]], "relaxed_in": "r²SCAN+U (U = 1 eV on V)", "starting_structure": "a measured one from the Crystallography Open Database"}, "ground_state": {"method": "r²SCAN+U", "program": "dft", "energy_above_hull_meV_per_atom": 0, "magnetic_order": "ferromagnetic", "kind_of_order_is_decided_in_this_method": false}, "notes_on_the_results": {"notes": ["Of the sites that DFT relaxed, the cheapest is Ba2.", "Relaxing moves the nearest atoms: 10 O by 0.09 to 0.27 Å outwards. The distances that shorten by 0.4 Å or more, to under 3.6 Å, are 2 Ba–O from 3.78 to 3.25 Å, 1 Ba–O from 3.78 to 3.37 Å, 1 O–V from 3.90 to 3.45 Å and 2 O–O from 3.85 to 3.41 Å.", "The crystal's gap in r²SCAN+U is 0.57 eV, and the vacancy leaves 2.0 empty states in it, about 0.4 eV above the valence band.", "If Ba's charge in the crystal is +2, as was assumed, its vacancy leaves two holes. A U can hold them on single atoms, so relaxations were started with them on chosen atoms, and with none chosen. In the lowest, they go mainly to 1 V at 4.3 Å, 3 V at 6.8 Å, 1 V at 7.2 Å, 1 V at 7.8 Å, 1 V at 8.9 Å and 3 V at 9.7 Å from the empty site. The moment within those atoms' spheres is 0.1 to 1.8 μB, against 0.7 to 1.5 in the crystal. Of the three starts, two ended in that state. The start with none chosen ended with them partly on 1 V at 4.3 Å, 3 V at 6.8 Å, 3 V at 7.2 Å and 1 V at 8.9 Å, 0.15 eV higher. No start put a lone hole on a single anion. Other placements may be lower.", "The vacancy is set against the supercell relaxed without it, which lies 0.03 eV under the undistorted crystal. A learned potential (PET-OMat) gave DFT its first guesses. It also pushed the atoms around this vacancy to look for other minima, and the lowest that it reached in that way led DFT to the form that counts. Such a search can miss a still lower one. Two further starting structures for DFT, on one of the sites, had a new bond between two of the vacancy's anions. Those gave no clearly lower form. Also relaxed: Ba2 from its first guess, 0.20 eV higher (its largest move is Ba's 0.37 Å); Ba3, 0.91 eV higher (its largest move is Ba's 0.23 Å and its highest filled level lies about 0.2 eV above the valence band); Ba4, 0.99 eV higher (its largest move is O's 0.33 Å and its shortest new contact is Ba–O at 3.34 Å); Ba1, 1.40 eV higher; Ba2 from a starting structure with bonded anions, 5.59 eV higher; Ba2 from a starting structure with bonded anions, 5.77 eV higher.", "The remaining notes are on the crystal's structure and ground state.", "The crystal's relaxation began in space group R-3m with 37 atoms in the primitive cell, and didn't keep that symmetry.", "The lowest calculated mixture of competing phases rests on the fitted energy of V, with which that metal's compounds are usually off by 0.1 eV for each of its atoms, and seldom by over 0.3. Alloys and other metal-rich compounds of V are left out in r²SCAN+U, and one of them might lower the mixture.", "The magnetic order is undecided, since the lowest states are too close to rank with confidence.", "The gap depends on the order: in r²SCAN+U and on the same k-points, another state, with opposed spins and no net moment, has a gap that is 0.06 eV wider."]}, "run_times": {"this_property": ["Choice of a supercell: 3 s on 16 vCPUs (AMD EPYC).", "The learned potential PET-OMat, relaxations of a supercell with a vacancy (147 atoms, 4 defect positions): 16 min on 16 vCPUs (AMD EPYC).", "r²SCAN+U relaxation in a fixed cell, 26 runs (4 k-points, spin-polarised): from 5.7 min (147 atoms, 7 steps) to 30 min (147 atoms, 35 steps) on 16 vCPUs (AMD EPYC), summing to 6.1 h.", "r²SCAN+U single point, 2 runs (74 atoms, spin-polarised): 43 s (8 k-points) and 2.5 min (48 k-points) on 16 vCPUs (AMD EPYC).", "r²SCAN+U single point, 3 runs (24 k-points, spin-polarised): from 8.9 min to 18 min (both of those: 147 atoms) on 32 vCPUs (AMD EPYC), summing to 40 min.", "Together these used 124 vCPU-hours.", "Its runs, timed or not, include those on the perfect crystal, but not any shared ones behind its element's energy."]}}